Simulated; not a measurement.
{"formula": "C10H4CuN5O2", "space_group": "P-1", "property": "magnetic ground state among collinear orders", "method": {"name": "r²SCAN+rVV10", "program": "dft", "known_error": "On insulators without a U in our tests, it told rightly whether a magnet has a net moment or is an antiferromagnet in 124 of 135, missed measured ordered moments by 0.4 μB on average, and gave an order to 9 of 22 that really have none. Its competing phases and elements may have used one too. Put on one zero, their energies agreed within 0.13 meV per atom in nine of ten, but about one magnetic run in fifty ended in another state."}, "notes": ["r²SCAN+rVV10 puts Cu's and Ag's filled d levels too high, so such a compound's gap is typically 0.6 to 1.1 eV too narrow, and can close."], "structure": {"cell": {"a": 7.241, "b": 8.039, "c": 8.977, "alpha": 86.83, "beta": 74.94, "gamma": 90.03}, "sites": [["Cu", "2i", 0.1663, 0.1861, 0.1487], ["C", "2i", 0.1428, 0.3293, 0.5976], ["C", "2i", 0.2115, 0.8145, 0.596], ["C", "2i", 0.2369, 0.1625, 0.8066], ["C", "2i", 0.2689, 0.5571, 0.051], ["C", "2i", 0.2814, 0.2294, 0.6554], ["C", "2i", 0.2911, 0.7319, 0.0071], ["C", "2i", 0.3397, 0.9474, 0.3489], ["C", "2i", 0.3687, 0.8344, 0.4652], ["C", "2i", 0.4278, 0.3593, 0.4157], ["C", "2i", 0.4553, 0.2404, 0.5438], ["O", "2i", 0.0271, 0.6527, 0.3409], ["O", "2i", 0.4493, 0.5893, 0.6968], ["N", "2i", 0.0757, 0.8124, 0.699], ["N", "2i", 0.194, 0.1191, 0.9371], ["N", "2i", 0.239, 0.4026, 0.4553], ["N", "2i", 0.2476, 0.418, 0.0906], ["N", "2i", 0.3085, 0.0442, 0.2578], ["H", "2i", 0.1755, 0.4871, 0.3951], ["H", "2i", 0.2119, 0.8016, 0.1034], ["H", "2i", 0.2348, 0.7591, 0.9071], ["H", "2i", 0.4423, 0.7677, -0.0233]], "relaxed_in": "r²SCAN+rVV10", "starting_structure": "a measured one from the Crystallography Open Database"}, "values": {"magnetic_order": "none", "kind_of_order_is_decided_in_this_method": true, "net_moment_μB_per_formula_unit": 0.0}, "ground_state": {"method": "r²SCAN+rVV10", "program": "dft", "energy_above_hull_meV_per_atom": 298}, "notes_on_the_results": {"notes": ["Its volume ends 6% smaller than in the measured structure from which it began. The calculation leaves out thermal and zero-point expansion.", "No moments survive from a start with parallel spins."]}}